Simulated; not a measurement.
{"material": "amorphous Hf₄₆Al₃₀Si₂₄ oxide", "family": "amorphous high-κ oxides", "design": {"base": "Hf", "second": "Al", "second_percent": 30, "third": "Si", "third_percent": 24, "fourth": null, "fourth_percent": 0, "nitrogen": 0}, "nominal_atomic_percent": {"Al": 10.53, "Hf": 16.14, "O": 64.91, "Si": 8.42}, "method": "One cell of this glass, which learned potentials quenched from the melt and DFT then relaxed. One cell's values scatter about the glass's. Springs kept the hot anions from pairing. So fast a quench leaves more disorder than a real glass has, and the composition may really crystallise or unmix. VASP then calculated the cells in r²SCAN+rVV10 at one k-point, without spin. A cell counts as relaxed if no force is over 0.15 eV/Å. A learned potential proposes how the ions follow a strain or a field, and directions in which it slides are pinned. That can leave one cell's modulus a fifth too high. The moduli are Voigt's averages, an upper bound. Neighbours are counted within 1.32 times the cation's usual distance to its three nearest anions, and their means are over the cations. The mean bond length averages each kind of bond's median. The formation energy is from the elements' crystals and molecules, whose runs had their own cutoff and k-meshes, with no correction. The electrons' responses are plain r²SCAN's. The spectrum is of independent electrons on a finer mesh, with the empty bands raised by HSE06's shift. Tauc's line is fitted where α is 30,000 to 200,000 per cm, and no gap is given where it ends well below the cells' lowest transitions. The index is at 633 nm, from ε∞ in a finite field, with that spectrum's dispersion.", "check_against_measurements": {"summary": "Against measurements on dense films and bulk glasses of oxides and oxynitrides, this method's mean error, and its root-mean-square error in a change, were: density 1% low and 5% (45 cases); Young's modulus 18% low and 21% (29 cases); index 1% high and 3% (34 cases); dielectric constant κ 3% low and 37% (76 cases); Tauc gap 13% low and 23% (31 cases, and 1 with no value). Over amorphous materials of all sorts, they were 1% high and 2% for 50 bond lengths, and 1% high and 13% for 53 coordination numbers. No formation energy or thermal conductivity was compared.", "properties": {"density": {"bar": "met", "least_change_taken_as_resolved": "12%"}, "Young's modulus": {"bar": "missed, with an error in a change of 21% (23% among films), against a bar of 11% and 64% for predicting no change", "least_change_taken_as_resolved": "26%"}, "refractive index": {"bar": "missed, with an error in a change of 4.1% among films, against a bar of 3.5% and 19% for predicting no change", "least_change_taken_as_resolved": "7%"}, "dielectric constant κ": {"bar": "missed, with an error in a change of 37% (45% among films), against a bar of 15% and 90% for predicting no change", "least_change_taken_as_resolved": "57%"}, "Tauc gap": {"bar": "missed, with an error in a change of 23%, against a bar of 9% and 39% for predicting no change", "least_change_taken_as_resolved": "26%"}, "mean bond length": {"bar": "missed, with an error in a change of 2.7% among films, against a bar of 2% and 22% for predicting no change", "least_change_taken_as_resolved": "4%"}, "mean coordination number": {"bar": "missed, with an error in a change of 13% (15% among films), against a bar of 10% and 69% for predicting no change", "least_change_taken_as_resolved": "17%"}}}, "atoms_in_the_cell": {"Al": 10, "Hf": 16, "O": 65, "Si": 9}, "density_g_per_cm3": 6.35, "youngs_modulus_gpa": 150.156, "mean_coordination": 5.371, "mean_bond_length_angstrom": 1.949, "formation_energy_ev_per_atom": -3.369, "static_dielectric_constant": 13.128, "refractive_index": 1.879, "tauc_gap_ev": 5.787, "bulk_modulus_gpa": 132.972, "shear_modulus_gpa": 57.233, "electronic_dielectric_constant": 3.453, "hse06_gap_between_levels_at_gamma_ev": 5.021, "failures": [], "structure_from_the_learned_potential": {"cubic_cell_side_angstrom": 10.511, "positions_angstrom": {"Al": [[9.069, 5.128, 5.116], [7.242, 0.851, 7.308], [1.491, 2.105, 6.897], [6.641, 2.995, 8.972], [2.326, 9.067, 6.59], [9.631, 2.096, 5.575], [3.282, 3.341, 3.415], [6.343, 8.515, 8.326], [0.832, 2.174, 0.422], [1.01, 1.469, 3.643]], "Hf": [[7.889, 0.11, 3.796], [6.342, 2.556, 1.487], [3.683, 6.841, 9.468], [5.192, 5.592, 2.718], [10.368, 6.713, 0.229], [6.07, 3.004, 5.416], [2.357, 7.941, 2.215], [4.537, 0.445, 3.512], [4.847, 8.195, 4.912], [9.387, 8.345, 7.079], [7.11, 6.091, 10.204], [4.221, 0.75, 7.182], [9.762, 0.554, 8.996], [9.479, 3.585, 8.24], [6.847, 5.998, 6.812], [1.927, 9.401, 9.678]], "O": [[4.819, 1.402, 5.348], [0.747, 6.032, 1.864], [8.565, 7.681, 0.377], [1.607, 6.392, 9.636], [10.252, 1.67, 7.272], [2.806, 7.439, 5.508], [3.322, 8.259, 0.332], [0.939, 6.298, 7.046], [7.538, 4.593, 8.267], [0.105, 9.042, 8.626], [3.72, 9.102, 3.206], [1.041, 3.763, 7.935], [2.834, 8.337, 8.169], [6.079, 9.7, 4.362], [8.523, 10.069, 7.462], [4.743, 3.934, 4.178], [2.945, 1.651, 3.534], [8.34, 2.657, 1.548], [1.692, 3.949, 3.163], [3.022, 5.253, 8.111], [3.884, 5.283, 0.125], [8.821, 5.232, 0.826], [1.145, 0.704, 9.9], [8.696, 6.626, 5.978], [5.859, 2.254, 7.482], [5.166, 4.605, 6.714], [6.059, 6.553, 1.211], [0.718, 1.584, 1.972], [9.499, 4.588, 3.292], [2.151, 0.384, 7.24], [7.877, 7.431, 8.216], [6.925, 4.352, 2.565], [9.494, 3.8, 6.16], [8.076, 1.975, 8.464], [0.654, 8.676, 6.04], [3.851, 9.68, 5.95], [0.935, 2.337, 5.232], [0.548, 5.812, 4.627], [5.61, 6.73, 8.847], [9.143, 9.242, 4.765], [4.701, 0.885, 1.45], [2.701, 4.829, 5.631], [3.852, 0.102, 9.377], [5.856, 7.782, 6.636], [6.371, 1.641, 3.332], [8.717, 10.321, 10.404], [5.818, 6.62, 4.234], [1.194, 10.374, 4.27], [9.478, 1.362, 3.966], [7.334, 4.614, 5.297], [6.454, 4.055, 10.431], [0.887, 8.434, 0.675], [3.934, 2.588, 9.98], [10.095, 5.433, 9.014], [1.805, 3.635, 0.373], [9.986, 2.52, 9.868], [5.948, 10.189, 7.682], [6.509, 8.919, 10.076], [7.715, 1.556, 5.716], [0.726, 8.074, 3.388], [7.643, 9.676, 2.064], [3.229, 2.726, 7.066], [6.171, 1.557, 10.133], [4.22, 3.573, 1.841], [3.337, 6.35, 2.791]], "Si": [[0.633, 5.089, 3.144], [3.587, 4.311, 6.899], [3.378, 3.802, 0.403], [4.593, 1.119, 10.352], [1.801, 6.181, 5.673], [0.257, 9.133, 4.478], [8.45, 4.193, 2.008], [7.797, 9.175, 0.519], [1.222, 5.36, 8.382]]}}, "structure_relaxed_by_dft": {"cubic_cell_side_angstrom": 10.493, "positions_angstrom": {"Al": [[9.063, 5.124, 5.114], [7.234, 0.854, 7.292], [1.493, 2.099, 6.91], [6.626, 3.001, 8.944], [2.319, 9.06, 6.551], [9.636, 2.094, 5.561], [3.269, 3.34, 3.422], [6.326, 8.505, 8.29], [0.82, 2.145, 0.437], [1.027, 1.441, 3.665]], "Hf": [[7.872, 0.121, 3.791], [6.327, 2.55, 1.472], [3.688, 6.837, 9.457], [5.181, 5.581, 2.708], [10.346, 6.729, 0.217], [6.083, 2.995, 5.372], [2.35, 7.947, 2.194], [4.536, 0.448, 3.527], [4.832, 8.172, 4.879], [9.361, 8.317, 7.078], [7.102, 6.092, 10.162], [4.22, 0.747, 7.165], [9.732, 0.55, 8.986], [9.46, 3.581, 8.233], [6.811, 5.991, 6.778], [1.922, 9.384, 9.626]], "O": [[4.821, 1.41, 5.342], [0.758, 6.054, 1.855], [8.535, 7.677, 0.375], [1.619, 6.39, 9.627], [10.236, 1.659, 7.263], [2.807, 7.432, 5.487], [3.314, 8.26, 0.328], [0.939, 6.27, 7.041], [7.523, 4.594, 8.248], [0.098, 9.004, 8.612], [3.706, 9.1, 3.199], [1.046, 3.737, 7.95], [2.847, 8.313, 8.128], [6.076, 9.688, 4.363], [8.502, 10.053, 7.455], [4.735, 3.935, 4.168], [2.946, 1.649, 3.556], [8.33, 2.645, 1.566], [1.691, 3.959, 3.153], [3.03, 5.237, 8.106], [3.864, 5.275, 0.134], [8.808, 5.237, 0.822], [1.138, 0.699, 9.878], [8.682, 6.618, 5.97], [5.861, 2.25, 7.453], [5.166, 4.588, 6.687], [6.043, 6.538, 1.193], [0.786, 1.503, 1.976], [9.487, 4.595, 3.279], [2.145, 0.367, 7.248], [7.848, 7.413, 8.209], [6.906, 4.345, 2.551], [9.49, 3.794, 6.151], [8.065, 1.978, 8.447], [0.646, 8.608, 6.038], [3.85, 9.678, 5.911], [0.955, 2.343, 5.237], [0.543, 5.827, 4.611], [5.594, 6.673, 8.792], [9.116, 9.238, 4.776], [4.714, 0.888, 1.455], [2.694, 4.821, 5.622], [3.844, 0.099, 9.354], [5.837, 7.782, 6.613], [6.369, 1.659, 3.345], [8.65, 10.308, 10.375], [5.823, 6.588, 4.244], [1.219, 10.358, 4.384], [9.495, 1.351, 3.953], [7.336, 4.607, 5.271], [6.444, 4.044, 10.41], [0.879, 8.434, 0.658], [3.919, 2.579, 9.976], [10.08, 5.426, 9.001], [1.779, 3.618, 0.386], [9.958, 2.507, 9.869], [5.941, 10.176, 7.666], [6.457, 8.867, 10.052], [7.725, 1.543, 5.698], [0.71, 8.111, 3.354], [7.59, 9.658, 2.06], [3.232, 2.713, 7.061], [6.158, 1.556, 10.094], [4.209, 3.565, 1.847], [3.341, 6.367, 2.806]], "Si": [[0.633, 5.102, 3.128], [3.588, 4.299, 6.886], [3.355, 3.794, 0.413], [4.587, 1.107, 10.336], [1.795, 6.176, 5.663], [0.248, 9.12, 4.495], [8.436, 4.194, 2.0], [7.743, 9.153, 0.514], [1.231, 5.342, 8.383]]}}, "run_times": ["melt and quench on the learned potential PET-MAD-S 1.6 (with VASP's single points, to correct its pressure), 6 runs (97 to 102 atoms): 6,337 to 9,106 s each on 4 vCPUs (AMD EPYC).", "r²SCAN+rVV10 relaxation in VASP, 6 runs (97 to 102 atoms): 347 to 2,304 s each on 16 vCPUs (AMD EPYC).", "r²SCAN response to a field in VASP, 4 runs (97 to 102 atoms): 776 to 2,082 s each on 16 vCPUs (AMD EPYC, Intel Xeon).", "r²SCAN+rVV10 force constants in VASP, 4 runs (97 to 102 atoms): 607 to 708 s each on 16 vCPUs (AMD EPYC).", "r²SCAN+rVV10 elastic constants in VASP, 6 runs (97 to 102 atoms): 902 to 1,260 s each on 16 vCPUs (AMD EPYC).", "HSE06 levels in VASP, 4 runs (97 to 102 atoms): 180 to 250 s each on 16 vCPUs (AMD EPYC).", "r²SCAN optical spectrum in VASP, 4 runs (97 to 102 atoms): 589 to 677 s each on 16 vCPUs (AMD EPYC, Intel Xeon).", "r²SCAN response to a field in VASP (again, by damped steps, as the Born charges had missed their sum rule) (100 atoms): 2,963 s on 16 vCPUs (AMD EPYC)."]}